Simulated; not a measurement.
{"formula": "Co3NiN", "space_group": "Pm-3m", "property": "magnetic ground state among collinear orders", "method": {"name": "r²SCAN", "program": "dft", "known_error": "On metals of V to Ni other than oxides and halides in our tests, it told rightly whether a magnet has a net moment or is an antiferromagnet in 82 of 96, made strong magnets' net moments 14% too large on average, and gave moments to 13 of 22 that have no magnetic order. Its competing phases and elements may have used any of our builds. Put on one zero, their energies agreed within 0.13 meV per atom in nine of ten, but about one magnetic run in fifty ended in another state."}, "notes": ["The moments are spins alone, and a site's is that within a sphere whose radius is about 0.4 of its atom's shortest bond.", "Moments that are too large can reverse the polarisation's sign, as they do in iron.", "In our tests r²SCAN made most magnetic metals' net moments too large, a few by over half. A weak moment can be several times too large, and even a large one may not be real."], "caution": "Some of these results are doubtful; see the notes after them.", "structure": {"cell": {"a": 3.702}, "sites": [["Co", "3c", 0, 0.5, 0.5], ["Ni", "1a", 0, 0, 0], ["N", "1b", 0.5, 0.5, 0.5]], "relaxed_in": "r²SCAN", "starting_structure": "a calculated one from the Alexandria database"}, "values": {"magnetic_order": "ferromagnetic", "kind_of_order_is_decided_in_this_method": true, "net_moment_μB_per_formula_unit": 5.7, "magnetisation_T": 1.31, "site_moments_μB": {"Co": 1.61, "Ni": 0.78, "N": 0.14}, "spin_polarisation_at_fermi_level_percent": -81, "list_of_orders": [{"order": "parallel spins", "energy_meV_per_magnetic_atom": 0}, {"order": "spins opposed in 1/4 of the Co–Co pairs at 2.62 Å and half of the bridged Co–Co pairs at 3.70 Å", "energy_meV_per_magnetic_atom": 95}, {"order": "spins opposed in 1/3 of the Co–Co pairs at 2.62 Å and 1/3 of the bridged Co–Co pairs at 3.70 Å (0.5 μB on Ni)", "energy_meV_per_magnetic_atom": 110}, {"order": "spins opposed in half of the Co–Co pairs at 2.62 Å and all of the bridged Co–Co pairs at 3.70 Å", "energy_meV_per_magnetic_atom": 166}]}, "ground_state": {"method": "r²SCAN", "program": "dft", "energy_above_hull_meV_per_atom": 97}, "notes_on_the_results": {"notes": ["By their coarse meshes of k-points, the list's energies can be several meV off.", "The polarisation is averaged over about 0.1 eV, and is negative since it favours the minority spin.", "The pairs that N bridges at over 140° are Co–N–Co at 3.70 Å (180°).", "This is the lowest state found from ten collinear starts. The list's distances and energies, per Co or Ni atom, are from rougher runs with fewer k-points, on the structure relaxed from parallel spins. With the two compared states relaxed and with the full k-points, the best other state (spins opposed in 1/3 of the Co–Co pairs at 2.62 Å and 1/3 of bridged Co–Co at 3.70 Å) lies 84 meV per Co or Ni atom higher. The list leaves out further states, from +155 up."]}}